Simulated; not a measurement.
{"formula": "SrAuSi3", "space_group": "I4mm", "property": "relaxed structure and ground state", "method": {"name": "PBE+D3", "program": "dft", "in_general": "The crystal is relaxed with density functional theory in a plane-wave PAW code, using PBE+D3, with spin. That is PBE, a GGA functional, with the D3(BJ) correction for dispersion forces. DFT starts from a learned potential's guess (PET-MAD or PET-OMat) where that lies near the starting structure, and from the starting structure too where the guess goes far. A few collinear magnetic orders are tried wherever a moment survives, and the relaxation keeps the starting symmetry unless such an order lowers it. All this is at 0 K, for perfectly ordered crystals, without zero-point energy, spin–orbit coupling or a Hubbard U."}, "structure": {"cell": {"a": 4.379, "c": 9.882}, "sites": [["Sr", "2a", 0, 0, 0], ["Au", "2a", 0, 0, 0.3675], ["Si", "2a", 0, 0, 0.6195], ["Si", "4b", 0, 0.5, 0.242]], "relaxed_in": "PBE+D3", "starting_structure": "a calculated one from the Materials Project", "before_relaxation": {"space_group": "I4mm", "cell": {"a": 4.428, "c": 9.91}, "sites": [["Sr", "2a", 0, 0, 0], ["Au", "2a", 0, 0, 0.3658], ["Si", "2a", 0, 0, 0.6205], ["Si", "4b", 0, 0.5, 0.2432]]}}, "values": {"volume_Å3_per_atom": 18.95, "density_g_per_cm3": 6.47, "formation_energy_eV_per_atom": -0.426, "band_gap_eV": 0.0, "magnetic_order": "none"}, "notes_on_the_results": {"notes": ["Relaxed SrAuSi₃: space group I4mm, 5 atoms in the primitive cell, 18.95 Å³ per atom, 6.47 g/cm³", "Neighbours: Sr has 12 Si (4 at 3.24, 4 at 3.31 and 4 at 3.36 Å) and 4 Au at 3.36 Å [1 more Si at 3.76 Å]. Au has 5 Si (1 at 2.49 and 4 at 2.52 Å) and 4 Sr at 3.36 Å. Si1 has 1 Au at 2.49 Å, 4 Si at 2.50 Å and 4 Sr at 3.31 Å [1 more Sr at 3.76 Å]. Si2 has 2 Si at 2.50 Å, 2 Au at 2.52 Å and 4 Sr (2 at 3.24 and 2 at 3.36 Å) [4 more Si at 3.10 Å].", "Formation energy: −0.426 eV per atom, from fcc Sr (space group Fm-3m), fcc Au (space group Fm-3m) and Si (space group Fd-3m).", "Magnetism: no moments survive from a start with parallel spins.", "Band gap (PBE+D3): none, so it is a metal. The density of states at the Fermi level, averaged over about 0.1 eV, is 0.26 per eV per atom."]}, "run_times": {"this_calculation": ["PBE+D3 single point, 4 runs (5 atoms): from 4 s (400 k-points, light settings) to 8 s (972 k-points) on 4 vCPUs (AMD EPYC), summing to 24 s.", "PBE+D3 relaxation, 2 runs (5 atoms): 8 s (400 k-points, 5 steps) and 14 s (972 k-points, 4 steps) on 4 vCPUs (AMD EPYC).", "PBE+D3 single point with band energies (5 atoms, 512 k-points, bands at 199 k-points): 11 s on 4 vCPUs (AMD EPYC).", "s-dftd3, D3 dispersion energies at several volumes (5 atoms): 1 s on 4 vCPUs (AMD EPYC).", "Together these used 3.9 vCPU-minutes."]}}